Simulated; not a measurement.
{"formula": "K2Co3(P2O7)2·2H2O", "space_group": "P2_1/c", "property": "orbital make-up of the electronic states", "method": {"name": "r²SCAN+U (U = 2.3 eV on Co), with Löwdin's projections of the states", "program": "our DFT code", "known_error": "In our tests on eleven compounds of Cr to Ni, VASP's U, which acts on other orbitals than our DFT code's, gave the d states 1 to 9 points more of the valence edge, in one made the lowest empty state another band's, and moved the d states' centre up by up to 0.4 eV and the anion's p down by up to 0.6 in the five where those were compared, while another choice of orbitals often changes a share by 10 to 60% of itself."}, "notes": ["Our DFT code projects the states on free atoms' orbitals, made orthogonal by Löwdin's method, and our own script averages over energy, so counts and shares are approximate.", "A shell's centre is the mean energy of the middle 80% of its filled states, over all its element's atoms, and its marks are the means around their 10% and 90% points. Its count includes its share of the bonds, so a formally empty shell has one too.", "What a shell has below the lowest energy that is counted, as in the 2s bands of N, O and F, is left out, so its count can be short.", "Energies are from the valence-band top, and states are counted down to −12 eV, or −17 for K 3p. A shell may have gaps between its marks, so its centre is a mean and needn't be a level. Weight in a distant band can pull a mark far out, and the centre too.", "The U lowers the filled states of the shell that it acts on and raises the empty ones, so these figures depend on its size.", "The shares of the highest filled and the lowest empty state are means over any states that are degenerate with them. Those within 0.3 eV can differ, since a flatter band nearby can outweigh that state.", "The rest of the states lies in shells that aren't named, such as most elements' outer s, or in no orbital, as between the atoms. Most metals' empty p shells aren't projected on, so their neighbours' counts and shares take in part of that weight.", "The remaining notes are on the crystal's structure and ground state.", "In our tests on oxides, the gap in r²SCAN with a U missed measured ones by 0.5 eV on average, and was about as often too wide as too narrow.", "r²SCAN+U can choose the wrong magnetic order, or give one to a crystal that really has none."], "caution": "The crystal's structure or ground state is in some doubt; see the notes after the results.", "values": {"filled_shells": {"K 3p": {"electrons_per_atom": 6.0, "centre_eV": -11.96, "lower_mark_eV": -12.0, "upper_mark_eV": -11.9}, "Co 3d": {"electrons_per_atom": 7.2, "centre_eV": -2.26, "lower_mark_eV": -5.2, "upper_mark_eV": -0.2}, "H 1s": {"electrons_per_atom": 0.4, "centre_eV": -7.66, "lower_mark_eV": -8.3, "upper_mark_eV": -5.0}, "P 3p": {"electrons_per_atom": 1.1, "centre_eV": -5.93, "lower_mark_eV": -9.3, "upper_mark_eV": -2.9}, "O 2p": {"electrons_per_atom": 5.1, "centre_eV": -3.77, "lower_mark_eV": -7.5, "upper_mark_eV": -1.3}}, "shares_within_0.3_eV_of_the_valence_band_top_percent": {"Co 3d": 75, "O 2p": 24, "the rest": 1}, "shares_within_0.3_eV_of_the_conduction_band_bottom_percent": {"Co 3d": 96, "O 2p": 3, "the rest": 1}, "shares_of_the_highest_filled_state_percent": {"Co 3d": 72, "O 2p": 26, "P 3p": 1, "the rest": 1}, "shares_of_the_lowest_empty_state_percent": {"Co 3d": 96, "O 2p": 2, "the rest": 1}}, "structure": {"cell": {"a": 9.123, "b": 8.11, "c": 9.223, "beta": 99.28}, "sites": [["K", "4e", 0.4244, 0.225, 0.0232], ["Co", "2a", 0, 0, 0], ["Co", "4e", 0.1349, 0.6394, 0.9978], ["H", "4e", 0.2163, 0.0331, 0.7328], ["H", "4e", 0.3757, 0.5085, 0.2035], ["P", "4e", 0.1022, 0.1977, 0.2903], ["P", "4e", 0.3041, 0.5692, 0.7344], ["O", "4e", 0.0105, 0.2042, 0.1371], ["O", "4e", 0.0402, 0.0755, 0.3895], ["O", "4e", 0.1368, 0.1354, 0.8618], ["O", "4e", 0.1831, 0.6266, 0.6099], ["O", "4e", 0.2624, 0.1243, 0.2661], ["O", "4e", 0.2721, 0.5009, 0.1546], ["O", "4e", 0.3034, 0.6608, 0.8773], ["O", "4e", 0.456, 0.5568, 0.6908]], "relaxed_in": "r²SCAN+U (U = 2.3 eV on Co)", "starting_structure": "a calculated one from the Materials Project"}, "ground_state": {"method": "r²SCAN+U", "program": "our DFT code", "energy_above_hull_meV_per_atom": 0, "magnetic_order": "antiferromagnetic"}, "notes_on_the_results": {"notes": ["The highest energy at which K 3p holds most of the states is −11.90 eV, and the next band begins 1.45 eV above that.", "The remaining notes are on the crystal's structure and ground state.", "The electrons with a U may settle in several states, and this is the lowest that a search found in this cell."]}, "run_times": {"this_property": ["Our DFT code, r²SCAN+U single point with density of states (58 atoms, 3×3×3 k-mesh, 252-point k-mesh for the density of states, spin-polarised): 10 min on 16 vCPUs (Intel Xeon)."]}}